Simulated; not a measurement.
{"formula": "Ba2P2TeO9", "space_group": "P-1", "property": "point defect", "of": {"defect": "interstitial H"}, "method": {"name": "HSE06 supercell at one k-point, with the atoms held where r²SCAN left them after a search in PBEsol, and corrected for its size", "program": "VASP 6.6.1, with our DFT code for the band gap and the permittivities, and pydefect 0.10.1 for the correction", "known_error": "Hydrogen's levels were 0.09 eV from measured ones on average in eight semiconductors, though in wide gaps it came out deep where a shallow state is also seen."}, "notes": ["Charges from +1 to −1 were calculated, in a supercell of 84 atoms whose images lie 10.3 Å apart. There, at one mean-value k-point, away from Γ, VASP relaxed eleven defect structures with PBEsol, and then, with r²SCAN, the best at each charge that the defect held. A relaxation stops, often at its first step in the second functional, once it is predicted to gain under 4 meV more in the first or 8 meV in the second, and that gain is counted. One that runs out of steps may have up to 50 meV left. The size correction (after Kumagai and Oba) uses a static permittivity of 8.0 to 15.3 by axis.", "Only its likeliest places were calculated, so a lower one may have been missed. Only the nearest neighbours are listed, so longer bonds may be left out.", "The remaining notes are on the crystal's structure and ground state.", "The gap in r²SCAN is typically 20 to 30% too narrow, by our tests."], "caution": "Some of these results are doubtful; see the notes after them.", "structure": {"cell": {"a": 6.955, "b": 7.407, "c": 8.934, "alpha": 76.84, "beta": 80.1, "gamma": 75.66}, "sites": [["Ba", "2i", 0.1027, 0.3834, 0.2434], ["Ba", "2i", 0.3673, 0.8052, 0.4173], ["P", "2i", 0.1381, 0.1213, 0.6463], ["P", "2i", 0.3775, 0.5193, 0.8172], ["Te", "2i", 0.3525, 0.8883, 0.9555], ["O", "2i", 0.0366, 0.7083, 0.3494], ["O", "2i", 0.0687, 0.9352, 0.6745], ["O", "2i", 0.199, 0.5261, 0.94], ["O", "2i", 0.2767, 0.1104, 0.7763], ["O", "2i", 0.2799, 0.149, 0.4942], ["O", "2i", 0.3302, 0.5211, 0.6568], ["O", "2i", 0.3792, 0.0726, 0.0998], ["O", "2i", 0.4476, 0.6544, 0.1439], ["O", "2i", 0.4688, 0.6999, 0.8051]], "relaxed_in": "r²SCAN", "starting_structure": "a calculated one from the Materials Project"}, "values": {"host_band_gap_eV": 5.16, "stable_charges": [1, -1], "transition_levels": [{"charges": "+1/-1", "above_valence_band_eV": 3.45, "below_conduction_band_eV": 1.71}]}, "ground_state": {"method": "r²SCAN", "program": "our DFT code", "energy_above_hull_meV_per_atom": 0, "magnetic_order": "none"}, "notes_on_the_results": {"notes": ["VASP then ran HSE06 on three of the defect's structures and on the perfect cell, with the atoms held. Those are the states that were stable in r²SCAN or might become so, and the hybrid hasn't tested any other charge. The valence-band top is the perfect cell's highest level, moved by r²SCAN's step from its k-point to the true top, and the gap of 5.2 eV is HSE06's by our DFT code. These values leave out spin–orbit coupling, which narrows the ground state's gap by 0.03 eV.", "As the Fermi level rises through the gap, the defect's charge goes from +1 to −1. (+1/−1) lies 3.45 eV above the valence-band top and 1.71 eV below the conduction-band bottom. It takes more than one electron at once (negative U), and there the charge 0 lies 0.64 eV higher.", "Counting from the valence-band top, the study from r²SCAN's energies, in the same gap, has (+1/−1) at 3.32 eV.", "At a charge of +1, it has 1 O at 1.05 Å, and 2 O atoms have moved 0.6 to 0.8 Å off their sites. At a charge of −1, it has 1 Te at 1.71 Å.", "HSE06 often makes so wide a gap too narrow, by a few tenths of an eV or, in the widest, by over 2 eV, so levels may lie further from one edge or both than is given, and one just inside the true gap may be missed."]}, "run_times": {"this_property": ["Our DFT code, r²SCAN single point (28 atoms, 24 k-points): 24 s on 4 vCPUs (AMD EPYC).", "Our DFT code, HSE06 single point with band energies (28 atoms, 18 k-points, bands at 3 k-points): 4.6 min on 16 vCPUs (AMD EPYC).", "Our DFT code, r²SCAN single point with band energies (28 atoms, 48 k-points, bands at 4 k-points): 13 s on 16 vCPUs (AMD EPYC).", "Our DFT code, r²SCAN DFPT Γ-point phonons, permittivity and Born charges with their ground state (28 atoms, 24 k-points, further k-points of its own for the field's response): 83 s on 16 vCPUs (AMD EPYC).", "pydefect, finite-size charge corrections, 13 runs: 2 to 3 s each on 4 vCPUs (AMD EPYC), summing to 30 s.", "Its runs, timed or not, include those on the perfect crystal, and the semilocal search for the defect's structures."]}}